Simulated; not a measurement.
{"formula": "In0.111Al0.889Sb", "space_group": "F-43m", "property": "random alloy", "of": {"alloy": "In1-xAlxSb", "x": 0.889}, "method": {"name": "r²SCAN+rVV10 on a special quasirandom cell of 90 atoms, at 0 K and without the entropy of mixing; the gap is HSE06's without spin–orbit coupling, self-consistent on one k-point, plus what a dense mesh adds in the end members, and with degenerate band edges averaged", "program": "The DFT code, and icet 4.0 for the arrangement", "known_error": "In our tests on 14 alloys of tetrahedral semiconductors, the gap (with spin–orbit coupling, where that was calculated) was on average 0.2 eV narrower than the measured one (mostly at low temperature); outside the nitrides the bowing was on average 0.1 eV off, and usually too small; and six alloys' interaction parameters lay on average 0.03 eV from those fitted to phase diagrams, usually above."}, "notes": ["A point with no name holds a band edge of an end member, and in the alloy may lie on a valley's slope.", "The gap with spin–orbit coupling is HSE06's, less the 0.21 eV that the coupling takes from the end members' gaps in r²SCAN+rVV10, in proportion.", "The distances are means over each shared site's 4 nearest atoms.", "The formation energy is relative to fcc Al, fcc In and rhombohedral Sb.", "Our list of phases has no other structure of this formula, so none was compared.", "Coordinates of k are in the reciprocal axes of the conventional cell."], "values": {"band_gap_eV": 1.74, "band_gap_with_spin_orbit_eV": 1.53, "gap_type": "indirect", "valence_top_at": "Γ", "conduction_bottom_at": "near k = (0.89, 0, 0)", "least_direct_gap_eV": 2.08, "gaps_to_the_conduction_edge_at_other_points_eV": {"near k = (0.39, 0.39, 0.39)": 1.83, "L": 1.84}, "bowing_at_this_x_eV": 0.21, "end_members_gaps_in_this_structure_eV": {"InSb": 0.37, "AlSb": 1.76}, "mixing_energy_meV_per_atom": 2.4, "interaction_parameter_eV_per_shared_site": 0.048, "formation_energy_eV_per_atom": -0.231, "density_g_per_cm3": 4.43, "volume_Å3_per_atom": 29.73, "volume_above_vegards_law_percent": -0.2, "mean_nearest_neighbour_distances_Å": {"In–Sb": 2.8, "Al–Sb": 2.67}}, "structure": {"cell": {"a": 6.196}, "sites": [[{"In": 0.111, "Al": 0.889}, "4a", 0, 0, 0], ["Sb", "4c", 0.25, 0.25, 0.25]], "relaxed_in": "r²SCAN+rVV10", "starting_structure": "one between the relaxed InSb and AlSb, both begun in the structure of InSb, which is a measured one from the Crystallography Open Database"}, "ground_state": {"method": "r²SCAN+rVV10", "program": "dft", "energy_above_hull_meV_per_atom": 2}, "notes_on_the_results": {"notes": ["The bowing is of the gap from Γ to near k = (0.89, 0, 0), which is 1.76 eV in InSb and 1.76 in AlSb.", "The structure is the supercell's average, in InSb's symmetry, and the atoms lie up to 0.18 Å from its sites. A learned potential took the relaxation's first steps, and DFT finished it."]}, "run_times": {"this_property": ["r²SCAN+rVV10 single point, 9 runs (2 atoms): from 2 s (6×6×6 k-mesh, light settings) to 24 s (360 k-points) on 4 vCPUs, summing to 64 s.", "r²SCAN+rVV10 relaxation, 2 runs (2 atoms, 4 steps): 4 s (6×6×6 k-mesh) and 19 s (11×11×11 k-mesh) on 4 vCPUs.", "r²SCAN+rVV10 relaxation (90 atoms, 2×2×2 k-mesh, 4 steps): 11 min on 16 vCPUs (AMD EPYC).", "r²SCAN+rVV10 single point with band energies, 7 runs (2 atoms): from 3 s (7×7×7 k-mesh, bands at 2 k-points) to 5 s (45 k-points, bands at 5 k-points) on 4 vCPUs, summing to 28 s.", "r²SCAN+rVV10 single point with band energies (90 atoms, 1 k-point, bands at 16 k-points): 13 min on 16 vCPUs (Intel Xeon).", "r²SCAN+rVV10+SOC single point with band energies, 3 runs (2 atoms): from 20 s (6×6×6 k-mesh, bands at 7 k-points) to 31 s (45 k-points, bands at 5 k-points) on 4 vCPUs (Intel Xeon), summing to 72 s.", "The learned potential PET-MAD, first guess at the structure, which DFT may not use (2 atoms): 14 s on 4 vCPUs (Intel Xeon).", "The learned potential PET-MAD, relaxations of the shaken end members, with the choice of their supercell (90 atoms): 38 s on 4 vCPUs (Intel Xeon).", "HSE06 single point with band energies, 4 runs (2 atoms, bands at 5 k-points): from 14 s (6×6×6 k-mesh) to 27 s (45 k-points) on 16 vCPUs, summing to 85 s.", "icet and the learned potential PET-MAD, search for a special quasirandom structure, and its relaxation to start DFT from (90 atoms): 41 s on 4 vCPUs (Intel Xeon).", "HSE06 single point with unfolded bands (90 atoms, 1 k-point, bands at 5 k-points): 18 min on 32 vCPUs (AMD EPYC).", "Together these used 17 vCPU-hours.", "Of these, the runs added for a random alloy's supercell used 17 vCPU-hours.", "Its runs, timed or not, include those on its pure end members."]}}